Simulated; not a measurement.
{"formula": "La2NiPdSb2", "space_group": "P-6m2", "property": "plasma frequency and Fermi velocity", "method": {"name": "r²SCAN", "program": "The DFT code and BoltzTraP2 26.3.1", "known_error": "In our tests on 28 metals, its plasma frequencies missed the measured ones by 13% in the median and were mostly too high, most of all in the magnets Fe and FeSn, at 1.7 and 2.6 times the measured."}, "notes": ["BoltzTraP2 interpolated the bands from 264 irreducible k-points. The sums over the Fermi surface are at 300 K, without spin–orbit coupling. The plasma frequency is Drude's, unscreened. All electrons are taken to have one mean free path λ, which isn't calculated. Correlations that make electrons heavier are left out."], "values": {"plasma_frequency_eV": 1.61, "rms_fermi_velocity_1e5_m_per_s": 3.08, "resistivity_times_mean_free_path_1e-16_ohm_m2": 73.0, "lowest_plasma_frequency_eV": 0.8, "highest_plasma_frequency_eV": 1.89, "resistivity_times_mean_free_path_along_best_axis_1e-16_ohm_m2": 55.3, "resistivity_times_mean_free_path_along_worst_axis_1e-16_ohm_m2": 203}, "structure": {"cell": {"a": 4.53, "c": 8.361}, "sites": [["La", "2g", 0, 0, 0.2476], ["Ni", "1c", "1/3", "2/3", 0], ["Pd", "1f", "2/3", "1/3", 0.5], ["Sb", "1d", "1/3", "2/3", 0.5], ["Sb", "1e", "2/3", "1/3", 0]], "relaxed_in": "r²SCAN", "starting_structure": "a calculated one from the Open Quantum Materials Database"}, "ground_state": {"method": "r²SCAN", "program": "dft", "energy_above_hull_meV_per_atom": 46, "magnetic_order": "none"}, "notes_on_the_results": {"notes": ["The plasma frequency is 1.89 eV in the ab plane and 0.80 along c, with a root mean square of 1.61. On their own k-mesh, these sums have 0.26 states per eV and atom at the Fermi level.", "The resistivity times λ is 55.3 × 10⁻¹⁶ Ω m² in the ab plane and 203 along c, with a harmonic mean of 73.0."]}, "run_times": {"this_property": ["r²SCAN single point with band energies, 2 runs (6 atoms, 405 k-points): 18 s (bands at 56 k-points) and 31 s (bands at 135 k-points) on 4 vCPUs (AMD EPYC).", "r²SCAN single point with band energies, 3 runs (6 atoms, 405 k-points): from 10 s (bands at 264 k-points) to 13 s (bands at 320 k-points) on 16 vCPUs (AMD EPYC), summing to 34 s.", "BoltzTraP2, band interpolation and Boltzmann transport, 3 runs (6 atoms, 6 bands): from 3 s (56 irreducible k-points) to 4 s (264 irreducible k-points) on 4 vCPUs (Intel Xeon), summing to 11 s.", "Together these used 13 vCPU-minutes."]}}